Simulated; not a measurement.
{"formula": "LaY4Te6", "space_group": "Cmcm", "property": "electric field gradients and quadrupole couplings", "method": {"name": "r²SCAN+rVV10", "program": "dft", "known_error": "In our tests on 74 crystals, 83 quadrupole couplings of various elements lay typically 10% from the measured ones, and within 25% four times in five, though small ones can be far off."}, "notes": ["The gradients are for atoms at rest. Vzz is the tensor's principal value of largest size. A coupling is the size of eQVzz/h, for the isotope's tabulated quadrupole moment Q (Stone, IAEA, INDC(NDS)-0833, 2021). A site's number counts its element's sites in the structure's order.", "Spin–orbit coupling is left out, which can move the gradients at and beside Te. In our tests it moved some heavy elements' by next to nothing, and Bi's in Bi₂Se₃ by over half."], "caution": "Some of these results are doubtful; see the notes after them.", "structure": {"cell": {"a": 4.329, "b": 14.229, "c": 22.215}, "sites": [["La", "4c", 0, 0.1562, 0.25], ["Y", "8f", 0, 0.0899, 0.6245], ["Y", "8f", 0, 0.3564, 0.5364], ["Te", "4a", 0, 0, 0], ["Te", "4c", 0, 0.8231, 0.25], ["Te", "8f", 0, 0.2669, 0.092], ["Te", "8f", 0, 0.4497, 0.6629]], "relaxed_in": "r²SCAN+rVV10", "starting_structure": "a calculated one from the Alexandria database"}, "values": {"sites": {"La": {"Vzz_1e21_V_per_m2": 11.7, "asymmetry": 0.82, "Vzz_axis": "along c", "isotope": "139La", "quadrupole_coupling_size_MHz": 58.1, "highest_NQR_line_MHz": 11.6}, "Y1": {"Vzz_1e21_V_per_m2": -0.6, "asymmetry": 0.0}, "Y2": {"Vzz_1e21_V_per_m2": -1.9, "asymmetry": 0.19}, "Te1": {"Vzz_1e21_V_per_m2": -2.7, "asymmetry": 0.13}, "Te2": {"Vzz_1e21_V_per_m2": -4.29, "asymmetry": 0.05}, "Te3": {"Vzz_1e21_V_per_m2": 3.51, "asymmetry": 0.03}, "Te4": {"Vzz_1e21_V_per_m2": -5.13, "asymmetry": 0.03}}}, "ground_state": {"method": "r²SCAN+rVV10", "program": "dft", "energy_above_hull_meV_per_atom": 21, "magnetic_order": "none"}, "notes_on_the_results": {"notes": ["At Y1, Y2, Te1, Te2, Te3 and Te4, a coarser mesh of k-points may change the gradient by up to a quarter, or by 0.04 × 10²¹ V/m² where it is small.", "Where the asymmetry is near 1, Vzz's sign and axis say little."]}, "run_times": {"this_property": ["r²SCAN+rVV10 single point with electric field gradients, 2 runs (22 atoms): 35 s (160 k-points) and 64 s (300 k-points) on 16 vCPUs (AMD EPYC)."]}}